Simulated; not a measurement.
{"formula": "Na4PbGe2Se6", "space_group": "C2", "property": "spin–orbit splittings at the band edges", "method": {"name": "r²SCAN with spin–orbit coupling", "program": "dft", "known_error": "In our tests on 11 semiconductors with no atom heavier than tellurium, r²SCAN's split-off energies were typically 5% under the measured ones (in Carrier and Wei, arXiv:cond-mat/0403409), while its gaps are usually too narrow, and its spin splittings have had only one test against measurement (Sakano et al., arXiv:1205.3005)."}, "notes": ["The bands, and so the gap, were made self-consistent with spin–orbit coupling, with no atom moved.", "Coordinates of k are in the reciprocal axes of the conventional cell.", "The remaining notes are on the crystal's structure and ground state.", "With spin–orbit coupling a gap in r²SCAN+rVV10 is usually too narrow, so it needn't be nearer the real one than the gap without."], "caution": "The crystal's structure or ground state is in some doubt; see the notes after the results.", "values": {"r²SCAN_gap_without_the_coupling_eV": 1.81, "r²SCAN_gap_with_the_coupling_eV": 1.69, "valence_top_at": "near k = (0.15, 0.12, 0.41)", "conduction_bottom_at": "near k = (0.35, 1, −0.06)", "valence_spin_splitting_meV": 29, "conduction_spin_splitting_meV": 190}, "structure": {"cell": {"a": 7.087, "b": 12.241, "c": 7.946, "beta": 107.24}, "sites": [["Na", "2a", 0, 0, 0], ["Na", "2a", 0, 0.3218, 0], ["Na", "2a", 0, 0.6523, 0], ["Na", "2b", 0, 0.4906, 0.5], ["Pb", "2b", 0, 0.1593, 0.5], ["Ge", "4c", 0.0517, 0.8251, 0.6593], ["Se", "4c", 0.234, 0.8268, 0.2469], ["Se", "4c", 0.2386, 0.6642, 0.7503], ["Se", "4c", 0.2457, 0.983, 0.7525]], "relaxed_in": "r²SCAN+rVV10", "starting_structure": "a guess, made by putting other elements into another crystal's structure, and relaxing or resizing it with learned potentials"}, "ground_state": {"method": "r²SCAN+rVV10", "program": "dft", "energy_above_hull_meV_per_atom": 0, "magnetic_order": "none"}, "notes_on_the_results": {"notes": ["Without the coupling, neither edge is a threefold level that lies clear of the other bands, so no split-off energy is given.", "Spins at the valence edge: the band's two branches lie 29 meV apart. The edge lies 0.152 Å⁻¹ from the zone-boundary point k = (0, 0, 0.5), where time reversal makes them meet, and 30 meV higher than the band there. That is more than the splitting, so the edge has been moved by something else, and no linear coefficient describes it. Close to that point the band's branches part by 2αk, with α of 0.12 eV Å roughly across [2 0 3] and 0.06 along it, which doesn't count as the edge's.", "Spins at the conduction edge: the band's two branches lie 189 meV apart, with their spins along [1 0 2]. The edge is a valley away from the k-points at which time reversal makes them meet, so it has no linear coefficient. Of such points the band comes nearest to the edge at the zone-boundary point k = (0, 0, 0.5), 6.5 meV higher, near which its branches part by 2αk, with α of 0.31 eV Å roughly along [1 0 3], 0.05 along [0 1 0], and next to nothing at right angles to both.", "The remaining notes are on the crystal's structure and ground state.", "Spin–orbit coupling narrows the gap in r²SCAN+rVV10 little, if at all. In our tests on such compounds of Pb, Bi or Po, that gap was typically 20 to 30% narrower than HSE06's, which may itself be too wide."]}, "run_times": {"this_property": ["r²SCAN single point (13 atoms, 30 k-points): 18 s on 4 vCPUs (Intel Xeon).", "r²SCAN single point (13 atoms, 135 k-points): 18 s on 16 vCPUs (Intel Xeon).", "r²SCAN single point with band energies (13 atoms, 30 k-points, bands at 78 k-points): 12 s on 16 vCPUs (AMD EPYC).", "r²SCAN single point with band energies (13 atoms, 30 k-points, bands at 33 k-points): 37 s on 4 vCPUs (Intel Xeon).", "r²SCAN+SOC single point with band energies (13 atoms, 30 k-points, with a search for the band edges over many further k-points): 65 s on 16 vCPUs (AMD EPYC).", "Together these used 29 vCPU-minutes."]}}